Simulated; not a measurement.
{"formula": "Ce2Co15Ga2", "space_group": "R-3m", "property": "Bader charges", "method": {"name": "r²SCAN, with Bader's analysis of the density", "program": "our DFT code", "known_error": "In our tests on over 100 crystals, our DFT code's and VASP's mean charges of an element differed by 0.01 e in the median, and by about 0.3 e at most, in perchlorates, where our DFT code's match a calculation with all the electrons."}, "notes": ["Sites are numbered by element in the order of the structure's list, and are given only where an element's atoms differ by 0.05 e or more.", "A Bader charge is not an oxidation state: in a salt it's usually smaller, and in an alloy it also counts how the atoms share the space.", "Our own script averages the atoms' charges, and gives any maximum of the density on a bond between two like atoms of a non-metal or metalloid to those atoms.", "Electrons between the atoms, as in an electride, count as an atom's unless the density has a maximum there.", "The remaining notes are on the crystal's structure and ground state.", "r²SCAN leaves the 4f electron of trivalent Ce at the Fermi level, which can make an insulator a metal. A partly filled 4f shell has several states in r²SCAN, and a calculation can end in one that is up to 0.1 eV per atom above the lowest. r²SCAN puts the magnetic metals Cr, Fe and Co too low in energy beside many of their compounds, so one that has been made can seem unstable, most of all where that element is among its competing phases.", "r²SCAN can give a metal moments that are too large, or that the real one lacks, and can choose the wrong order."], "structure": {"cell": {"a": 8.357, "c": 12.283}, "sites": [["Ce", "6c", 0, 0, 0.3545], ["Co", "9d", 0.5, 0, 0.5], ["Co", "18f", 0.2847, 0, 0], ["Co", "18h", 0.1681, 0.8319, 0.1845], ["Ga", "6c", 0, 0, 0.1057]], "relaxed_in": "r²SCAN", "starting_structure": "a calculated one from the Materials Project"}, "values": {"mean_charges_e": {"Ce": 1.41, "Co": -0.21, "Ga": 0.14}, "charges_of_unlike_sites_e": {"Co1": -0.25, "Co2": -0.17, "Co3": -0.22}, "mean_basin_volumes_Å3": {"Ce": 18.1, "Co": 12.4, "Ga": 12.8}}, "ground_state": {"method": "r²SCAN", "program": "our DFT code", "energy_above_hull_meV_per_atom": 94, "magnetic_order": "ferrimagnetic"}, "run_times": {"this_property": ["Our DFT code, r²SCAN single point with Bader charges (19 atoms, 400 k-points, spin-polarised): 90 s on 16 vCPUs (AMD EPYC)."]}}